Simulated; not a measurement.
{"material": "amorphous SiO₂/largely crystalline HfO₂ with an oxide layer of 50% W and 50% Zr", "family": "dipole layers between amorphous silica and largely crystalline hafnia", "design": {"dopant": "W", "codopant": "Zr", "share": 50}, "added_cations_1e14_per_cm2": {"W": 3.63, "Zr": 3.63}, "method": "Learned potentials made this structure. NEP89 quenched the two films, and PET-MAD relaxed them, and then, with every mass set to 25 u, melted the middle of the stack at 5000 K, held it at 3200 K for 4.5 ps, cooled it to 1400 K in 9 ps and then to 100 K, and relaxed it. r²SCAN at 500 eV (PAW, Γ point, dipole correction) then relaxed it for up to 12 steps, towards 0.12 eV/Å. Atoms tagged 0 stayed where the potentials put them, and those tagged 2 moved as one body. The undoped stacks' and crystalline oxides' values were calculated beforehand in the DFT code, with the same PAW files. A threshold shift is the vacuum step of a blank, which is the same stack with a layer of HfO₂, less this stack's.", "check_against_measurements": "This method missed its check: for six elements, differences between mean shifts were 0.32 V off, where 0.25 was allowed and predicting no change gives 0.44. That supports a large change's direction, and not its size. The other quantities are unchecked. No measured shift was compared for W. No measured shift was compared for Zr.", "limits": "There is no silicon channel, gate metal or fixed charge, and the layer was put at the interface by hand. The potentials have no explicit long-range electrostatics. PET-MAD's energies favour large dipoles more than r²SCAN's do, so it probably exaggerates differences between layers. The slab's free faces can set its gap. The melt's height is fixed by an assumed volume for each oxide, which the added thickness mostly repeats.", "note": "This is one small glass. Its step scatters from glass to glass by 0.6 to 1.2 V, depending on the layer, so only the mean of many is a prediction. A state's shares are as the DFT code divides it among the atoms, and another division would give other shares.", "zero_of_the_shifts": "The blank only adds HfO₂ to HfO₂, which should shift nothing, yet its vacuum step lies 0.26 ± 0.05 V from that of the stack with no layer, for an unknown cause. So the zero of these shifts is unsure by about that much, and those from the blank were mostly more negative than the measured ones. This layer's mean shift is negative from the blank and positive from the stack with no layer, so the calculation doesn't show which way it moves a threshold.", "threshold_shift_of_all_cells_V": {"mean": -0.053, "standard_error": 0.065, "cells": 128, "mean_from_the_stack_with_no_layer": 0.211}, "r2SCAN": {"vacuum_step_hafnia_less_silica_eV": -0.652, "slab_gap_eV": 2.625, "highest_filled_state_shares": {"Si": 0.0, "O": 0.95, "Hf": 0.05, "W": 0.0, "Zr": 0.0}, "lowest_empty_state_shares": {"Si": 0.01, "O": 0.38, "Hf": 0.0, "W": 0.56, "Zr": 0.05}, "threshold_shift_V": -0.589, "largest_force_left_eV_per_angstrom": 0.417, "dopants": {"W": {"effective_coordination_number": 4.58, "oxygen_bond_angstrom": 1.835, "share_of_its_oxygens_on_Si": 0.17, "share_of_its_oxygens_on_Hf": 0.56}, "Zr": {"effective_coordination_number": 4.5, "oxygen_bond_angstrom": 2.045, "share_of_its_oxygens_on_Si": 0.5, "share_of_its_oxygens_on_Hf": 0.25}}, "Si_O_Si_bridges": 41, "oxygens_on_one_Si": 14, "O_O_bonds": 0}, "structure_from_the_learned_potentials": {"cell_angstrom": [10.5, 10.5, 30.0], "elements": "Si Si O O O O Si Si O Si Si Si O O Si O O O O O Si Si Si O Si Si O O Si Si O Si O O O O O Si Si O O O O O O O O O O O Si O Si O O O Si O O O Si O O O O O O O O Si Si O O O O O Hf Hf Hf O O O Hf O O O O O Hf O Hf O Hf O O O O Hf O O Hf O Hf Hf Hf O O Hf Hf O Hf O O O O O Hf O O O O O Hf Hf Hf O Hf O Hf O O O O O O Hf O O O O O Hf O Hf W O O O O O W O O O O Zr O O O O O O O O O O W W O Zr Zr Zr", "tags": "1110111010001000001010101001111100010000111001100100101001011110011001011121111112121222212121211222122211121122221211122121211222111122222211211111111111111111111111111111", "positions_angstrom": [[3.624, 0.506, 12.098], [8.302, 0.897, 9.239], [0.758, 7.291, 13.004], [2.651, 1.291, 7.232], [3.239, 9.248, 15.221], [4.976, 10.189, 12.449], [4.484, 7.667, 12.056], [8.625, 1.405, 6.123], [6.946, 5.785, 11.272], [2.862, 2.906, 7.163], [1.826, 6.92, 8.516], [10.411, 3.842, 6.073], [4.282, 6.163, 12.572], [6.499, 3.457, 7.396], [7.624, 4.631, 7.44], [4.256, 3.054, 6.241], [7.015, 5.874, 6.616], [8.949, 10.359, 5.7], [6.091, 8.001, 12.354], [7.37, 8.236, 5.574], [8.928, 1.425, 11.498], [3.783, 0.12, 7.27], [3.52, 4.807, 9.625], [3.461, 9.398, 6.239], [7.351, 7.298, 11.559], [7.291, 8.768, 8.781], [8.755, 1.414, 7.766], [8.563, 2.492, 17.432], [10.47, 3.697, 13.12], [6.498, 4.869, 10.019], [8.025, 0.725, 12.658], [6.896, 8.206, 16.241], [2.096, 7.242, 5.369], [6.136, 8.044, 7.891], [7.091, 1.838, 5.637], [2.796, 6.619, 14.717], [9.135, 4.276, 6.986], [0.604, 6.722, 5.857], [6.324, 7.329, 6.427], [3.176, 3.6, 8.621], [5.054, 5.377, 9.352], [8.674, 7.441, 12.444], [8.022, 2.136, 10.289], [7.843, 4.937, 9.004], [9.776, 2.42, 5.491], [7.569, 8.054, 10.169], [1.707, 8.331, 9.346], [1.421, 3.504, 6.656], [3.222, 7.095, 7.692], [10.049, 2.448, 12.139], [3.409, 7.758, 6.214], [8.639, 8.682, 7.822], [9.779, 6.57, 13.229], [4.869, 7.239, 5.705], [4.108, 8.06, 10.529], [10.0, 7.893, 5.592], [8.78, 8.806, 6.173], [2.618, 10.176, 11.106], [7.026, 10.352, 9.028], [6.015, 3.499, 10.741], [4.684, 3.15, 11.572], [9.858, 5.1, 12.553], [3.48, 4.179, 11.123], [5.224, 0.85, 7.045], [3.758, 9.966, 8.731], [4.152, 1.706, 11.159], [2.225, 5.784, 9.589], [0.204, 5.249, 5.236], [0.657, 6.54, 7.474], [3.019, 9.146, 9.912], [5.748, 2.313, 6.524], [9.432, 0.3, 10.34], [9.729, 1.094, 15.572], [5.585, 5.456, 18.114], [7.83, 2.486, 24.758], [8.481, 8.058, 19.59], [9.896, 7.027, 16.733], [7.262, 6.222, 19.418], [4.795, 7.768, 20.692], [6.155, 6.206, 21.045], [9.555, 3.465, 14.496], [2.58, 5.991, 24.752], [10.13, 7.5, 20.582], [10.272, 2.489, 24.701], [0.4, 6.978, 18.671], [7.832, 5.985, 24.754], [2.573, 9.49, 24.756], [10.225, 7.742, 22.745], [8.976, 7.738, 24.331], [3.071, 8.9, 18.093], [6.39, 9.486, 23.231], [0.882, 5.892, 21.043], [8.977, 0.735, 24.333], [0.748, 3.992, 19.091], [7.503, 4.233, 22.942], [5.41, 7.56, 16.139], [6.18, 9.567, 21.061], [3.724, 0.737, 24.331], [4.976, 0.736, 22.747], [7.505, 0.734, 22.945], [2.03, 2.409, 18.383], [4.976, 7.735, 22.744], [3.724, 7.739, 24.328], [3.726, 4.238, 24.333], [10.112, 0.952, 20.658], [0.832, 2.49, 21.152], [1.67, 0.338, 16.55], [1.14, 5.991, 23.225], [7.147, 9.548, 19.062], [3.244, 6.765, 20.153], [6.39, 5.985, 23.23], [7.504, 7.737, 22.943], [4.976, 4.236, 22.748], [10.227, 0.737, 22.746], [0.641, 9.428, 20.864], [10.273, 5.99, 24.698], [1.994, 5.664, 19.165], [3.435, 2.274, 16.855], [6.135, 2.341, 20.996], [2.254, 7.741, 22.937], [2.255, 0.74, 22.94], [3.607, 9.514, 20.878], [6.389, 2.483, 23.231], [7.349, 2.344, 19.305], [1.137, 9.491, 23.226], [8.819, 2.519, 20.809], [4.912, 0.746, 20.667], [10.268, 9.491, 24.701], [1.14, 2.489, 23.228], [2.579, 2.49, 24.757], [9.714, 4.933, 16.871], [7.348, 8.722, 14.762], [8.859, 5.975, 20.849], [5.536, 0.65, 14.971], [5.015, 9.486, 24.699], [8.977, 4.234, 24.329], [5.021, 2.486, 24.705], [5.022, 5.99, 24.704], [7.825, 9.486, 24.764], [2.255, 4.239, 22.942], [2.831, 5.931, 17.37], [9.877, 4.204, 20.634], [10.226, 4.235, 22.743], [2.235, 9.897, 19.515], [0.199, 10.164, 15.833], [5.897, 2.971, 17.732], [5.91, 7.864, 19.048], [9.689, 9.156, 16.935], [0.682, 9.675, 14.112], [2.966, 1.01, 13.513], [9.716, 3.232, 16.323], [9.586, 6.607, 14.808], [4.373, 4.497, 15.632], [0.799, 0.838, 19.001], [8.513, 0.503, 19.478], [3.433, 4.766, 13.737], [4.737, 3.363, 13.167], [5.973, 0.726, 19.0], [7.894, 7.104, 17.006], [3.235, 1.179, 19.56], [0.888, 2.842, 16.696], [3.23, 8.393, 12.859], [1.541, 3.957, 13.487], [7.975, 4.321, 19.261], [1.158, 7.999, 15.936], [3.36, 3.944, 18.868], [4.621, 4.14, 17.421], [1.949, 8.152, 14.127], [6.906, 9.538, 17.139], [3.53, 7.639, 16.645], [6.596, 10.176, 13.614], [3.638, 0.794, 15.377]]}, "structure_after_r2SCAN": {"cell_angstrom": [10.5, 10.5, 30.0], "elements": "Si Si O O O O Si Si O Si Si Si O O Si O O O O O Si Si Si O Si Si O O Si Si O Si O O O O O Si Si O O O O O O O O O O O Si O Si O O O Si O O O Si O O O O O O O O Si Si O O O O O Hf Hf Hf O O O Hf O O O O O Hf O Hf O Hf O O O O Hf O O Hf O Hf Hf Hf O O Hf Hf O Hf O O O O O Hf O O O O O Hf Hf Hf O Hf O Hf O O O O O O Hf O O O O O Hf O Hf W O O O O O W O O O O Zr O O O O O O O O O O W W O Zr Zr Zr", "tags": "1110111010001000001010101001111100010000111001100100101001011110011001011121111112121222212121211222122211121122221211122121211222111122222211211111111111111111111111111111", "positions_angstrom": [[3.693, 0.437, 12.072], [8.308, 0.88, 9.226], [0.911, 7.209, 13.043], [2.651, 1.291, 7.232], [3.31, 8.994, 15.51], [5.145, 10.251, 12.276], [4.521, 7.623, 12.07], [8.625, 1.405, 6.123], [6.96, 5.726, 11.275], [2.862, 2.906, 7.163], [1.826, 6.92, 8.516], [10.411, 3.842, 6.073], [4.279, 6.112, 12.515], [6.499, 3.457, 7.396], [7.624, 4.631, 7.44], [4.256, 3.054, 6.241], [7.015, 5.874, 6.616], [8.949, 10.359, 5.7], [6.142, 7.946, 12.331], [7.37, 8.236, 5.574], [9.021, 1.366, 11.434], [3.783, 0.12, 7.27], [3.518, 4.813, 9.618], [3.461, 9.398, 6.239], [7.402, 7.24, 11.534], [7.291, 8.768, 8.781], [8.755, 1.414, 7.766], [8.287, 2.321, 17.121], [10.491, 3.624, 12.991], [6.489, 4.849, 10.003], [8.171, 0.677, 12.628], [6.821, 7.968, 15.928], [2.096, 7.242, 5.369], [6.136, 8.044, 7.891], [7.091, 1.838, 5.637], [2.871, 6.477, 14.801], [9.135, 4.276, 6.986], [0.604, 6.722, 5.857], [6.324, 7.329, 6.427], [3.176, 3.6, 8.621], [5.048, 5.393, 9.355], [8.802, 7.372, 12.301], [8.049, 2.1, 10.295], [7.843, 4.937, 9.004], [9.776, 2.42, 5.491], [7.56, 8.015, 10.145], [1.716, 8.329, 9.338], [1.421, 3.504, 6.656], [3.222, 7.095, 7.692], [10.178, 2.376, 11.986], [3.409, 7.758, 6.214], [8.639, 8.682, 7.822], [9.908, 6.49, 13.093], [4.869, 7.239, 5.705], [4.113, 8.023, 10.545], [10.0, 7.893, 5.592], [8.78, 8.806, 6.173], [2.648, 10.088, 11.143], [7.026, 10.352, 9.028], [5.981, 3.44, 10.633], [4.668, 3.091, 11.498], [9.992, 5.042, 12.361], [3.469, 4.156, 11.105], [5.224, 0.85, 7.045], [3.758, 9.966, 8.731], [4.038, 1.685, 11.106], [2.221, 5.78, 9.582], [0.204, 5.249, 5.236], [0.657, 6.54, 7.474], [3.043, 9.114, 9.914], [5.748, 2.313, 6.524], [9.469, 0.253, 10.256], [9.737, 0.898, 15.445], [5.208, 5.294, 17.852], [7.371, 2.222, 24.502], [8.02, 7.815, 19.387], [9.756, 6.853, 16.568], [6.87, 5.959, 19.172], [4.284, 7.505, 20.414], [5.759, 6.035, 20.765], [9.448, 3.354, 14.267], [2.121, 5.727, 24.495], [9.705, 7.251, 20.346], [9.813, 2.225, 24.444], [0.14, 6.79, 18.503], [7.373, 5.721, 24.496], [2.115, 9.226, 24.499], [9.767, 7.478, 22.488], [8.518, 7.474, 24.074], [2.811, 8.321, 18.187], [5.931, 9.222, 22.974], [0.439, 5.633, 20.805], [8.519, 0.471, 24.076], [0.374, 3.733, 18.881], [7.044, 3.968, 22.685], [5.455, 7.154, 15.644], [5.722, 9.28, 20.77], [3.265, 0.473, 24.074], [4.517, 0.472, 22.49], [7.046, 0.47, 22.688], [1.644, 2.108, 18.184], [4.518, 7.471, 22.487], [3.265, 7.475, 24.071], [3.267, 3.974, 24.076], [9.662, 0.687, 20.424], [0.393, 2.22, 20.909], [1.568, 0.077, 16.764], [0.682, 5.727, 22.968], [6.708, 9.289, 18.802], [2.957, 6.132, 20.21], [5.931, 5.721, 22.973], [7.045, 7.473, 22.686], [4.517, 3.972, 22.491], [9.768, 0.473, 22.488], [0.209, 9.168, 20.618], [9.814, 5.726, 24.441], [1.655, 5.357, 19.017], [3.215, 2.073, 16.708], [5.7, 2.047, 20.729], [1.795, 7.477, 22.68], [1.796, 0.476, 22.683], [3.1, 9.234, 20.674], [5.93, 2.219, 22.974], [6.935, 2.079, 19.082], [0.679, 9.226, 22.969], [8.388, 2.258, 20.574], [4.477, 0.449, 20.415], [9.809, 9.226, 24.444], [0.682, 2.225, 22.971], [2.12, 2.226, 24.5], [9.504, 4.759, 16.702], [7.46, 8.63, 14.584], [8.449, 5.716, 20.58], [5.591, 0.511, 14.91], [4.556, 9.222, 24.442], [8.518, 3.97, 24.072], [4.562, 2.222, 24.448], [4.564, 5.726, 24.447], [7.366, 9.222, 24.507], [1.796, 3.975, 22.685], [2.676, 5.61, 17.263], [9.455, 3.938, 20.387], [9.768, 3.971, 22.486], [1.786, 9.602, 19.234], [0.16, 9.966, 15.821], [5.557, 2.799, 17.633], [5.354, 7.612, 18.658], [9.518, 8.98, 16.815], [0.91, 9.632, 14.149], [3.096, 0.816, 13.547], [9.503, 3.084, 16.102], [9.562, 6.405, 14.64], [4.158, 4.223, 15.484], [0.333, 0.616, 18.802], [8.058, 0.242, 19.226], [3.401, 4.671, 13.605], [4.77, 3.3, 13.084], [5.518, 0.447, 18.716], [7.774, 6.924, 16.789], [2.828, 0.842, 19.289], [0.691, 2.704, 16.479], [3.431, 8.41, 13.017], [1.537, 3.836, 13.437], [7.578, 4.059, 19.035], [0.986, 7.847, 15.836], [2.979, 3.619, 18.721], [4.217, 3.892, 17.263], [2.089, 8.034, 14.262], [6.514, 9.24, 16.874], [3.834, 7.225, 16.833], [6.695, 10.14, 13.511], [3.724, 0.559, 15.403]]}, "run_times": ["melt and quench of 2 cells with the learned potential PET-MAD, 64 runs (172 atoms): 2,809 to 6,011 s each on 4 vCPUs (AMD EPYC, Intel Xeon).", "r²SCAN relaxation, 128 runs (172 atoms): 131 to 934 s each on 16 vCPUs (AMD EPYC, Intel Xeon).", "HSE06 single point, 4 runs (172 atoms): 763 to 1,164 s each on 16 vCPUs (Intel Xeon)."]}